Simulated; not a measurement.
{"formula": "CdZnSe2", "space_group": "Pmn2_1", "property": "point defect", "of": {"defect": "Li on Cd's site"}, "method": {"name": "r²SCAN+rVV10 supercell at one k-point, searched from several starting structures in PBEsol, corrected for its size, and set against HSE06's band edges", "program": "VASP 6.6.1, with our DFT code for the band edges and the permittivity, and pydefect 0.10.1 for the correction", "known_error": "Twenty-four acceptors' levels were 0.26 eV from measured ones on average, and mostly too deep; formation energies were 0.5 eV off for Schottky and Frenkel pairs, nearly all in halides, and a like calculation of neutral oxygen vacancies was 0.8 eV off."}, "notes": ["Charges from +1 to −1 were calculated, in a supercell of 48 atoms whose images lie 9.9 Å apart. There, at one mean-value k-point, away from Γ, VASP relaxed nine defect structures with PBEsol, and then, with r²SCAN+rVV10, the best at each charge that the defect held. A relaxation stops, often at its first step in the second functional, once it is predicted to gain under 4 meV more in the first or 8 meV in the second, and that gain is counted. One that runs out of steps may have up to 50 meV left. The size correction (after Kumagai and Oba) uses a static permittivity of 9.4 to 9.8 by axis.", "Only the nearest neighbours are listed, so longer bonds may be left out.", "The remaining notes are on the crystal's structure and ground state.", "The gap in r²SCAN+rVV10 is typically 20 to 30% too narrow, by our tests."], "values": {"host_band_gap_eV": 1.85, "stable_charges": [0, -1], "transition_levels": [{"charges": "0/-1", "above_valence_band_eV": 0.07, "below_conduction_band_eV": 1.78, "kind": "shallow acceptor"}], "formation_energy_with_fermi_level_at_valence_band_top_eV": {"+1": 1.25, "0": 0.93, "-1": 1.0}, "formation_energy_with_fermi_level_in_mid_gap_eV": 0.07, "growth_for_these_energies": {"favours_the_defect": "most", "chemical_potentials_from_elements_at_0_K_eV": {"Li": -2.13, "Cd": -1.45}, "in_equilibrium_with": ["the phases into which the crystal would decompose, in its place", "elemental Se", "solid CdSe from the Materials Project", "solid Li₂Se from the Materials Project"]}}, "structure": {"cell": {"a": 4.119, "b": 7.26, "c": 6.751}, "sites": [["Cd", "2a", 0, 0.0935, 0], ["Zn", "2a", 0, 0.4228, 0.4973], ["Se", "2a", 0, 0.1042, 0.6106], ["Se", "2a", 0, 0.4351, 0.1325]], "relaxed_in": "r²SCAN+rVV10", "starting_structure": "a calculated one from the Alexandria database"}, "ground_state": {"method": "r²SCAN+rVV10", "program": "our DFT code", "energy_above_hull_meV_per_atom": 17, "magnetic_order": "none"}, "notes_on_the_results": {"notes": ["Aligned by the mean electrostatic potential, HSE06's valence-band top lies 0.29 eV below r²SCAN+rVV10's, and its conduction-band bottom 0.25 eV above r²SCAN+rVV10's, whose gap is 1.31 eV with the supercell's settings. Unless it is said below, a deep level stays put while those edges move, so its depth changes by that edge's shift.", "The level (0/−1) is shallow: no deeper state of its hole was found by a search that began in PBEsol, and a hydrogen-like model with a calculated band mass of 0.46 free-electron masses binds it by roughly 0.068 eV. No positive state was found to be stable in the gap (though the crossing (+1/−1) lies only 0.12 eV inside the valence band).", "At a charge of −1, it has 4 Se at 2.50 to 2.53 Å, where Cd had 4 Se at 2.63 Å.", "At a charge of +1 it or the atoms near it can rearrange, but the best such structure that was found misses being stable by 0.32 eV where it comes nearest: it has 4 Se at 2.40 to 2.53 Å, where Cd had 4 Se at 2.63 Å, and lies 0.5 Å off the site, and 2 Se atoms have moved 0.8 to 0.9 Å off their sites, and two Se have formed a bond of 2.44 Å.", "These energies put the crystal 17 meV per atom above its competing phases of other formulas, which is within the functional's error, so it is taken as level with them, which narrows the chemical potentials' range or fixes them.", "With the Fermi level less than 0.85 eV below the conduction-band bottom its energy is below zero, so it would form until it had pushed the Fermi level back.", "The remaining notes are on the crystal's structure and ground state.", "Another structure of this formula, one built by analogy in space group I-42d, lies 13 meV per atom below the crystal."]}, "run_times": {"this_property": ["Our DFT code, r²SCAN single point, 2 runs (8 atoms): 6 s (54 k-points) and 13 s (180 k-points) on 4 vCPUs (AMD EPYC).", "Our DFT code, r²SCAN single point with band energies, 3 runs (8 atoms): from 7 s (54 k-points, bands at 4 k-points) to 16 s (108 k-points, bands at 4 k-points) on 4 vCPUs (AMD EPYC), summing to 36 s.", "Our DFT code, HSE06 single point (8 atoms, 108 k-points): 83 s on 16 vCPUs (AMD EPYC).", "Our DFT code, r²SCAN DFPT Γ-point phonons, permittivity and Born charges with their ground state (8 atoms, 128 k-points, further k-points of its own for the field's response): 2.5 min on 16 vCPUs (AMD EPYC).", "pydefect, finite-size charge corrections, 8 runs: 2 s each on 4 vCPUs (AMD EPYC), summing to 16 s.", "Its runs, timed or not, include those on the perfect crystal, and any on an element, but not those behind its hull of competing phases."]}}